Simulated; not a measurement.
{"formula": "Hf2NbSi2", "space_group": "P4/mbm", "property": "surface energy and work function", "of": {"face": "(2 0 1)", "termination": "Si, with Hf at 0.25 Å beneath it as cut"}, "method": {"name": "r²SCAN on a slab", "program": "dft", "known_error": "In our r²SCAN tests, work functions were 0.2 eV too low on average and up to 0.7 (37 faces of 16 crystals), and five elements' mean surface energies within 21% of measurement; compounds' are untested."}, "notes": ["The surface stress is rough: in our test on one face of a metal, it went from 0.8 to 1.9 N/m with the mesh and the thickness.", "The cut breaks 17.5 Hf–Si (2.67 to 2.78 Å), 11.6 Hf–Nb (3.12 Å), 8.7 Hf–Hf (3.38 to 3.56 Å) and 5.8 Nb–Si (2.70 Å) bonds per nm², for the two new faces together.", "The slab is bare and stoichiometric. A learned potential (PET-OMat) chose its cut and starting positions, from which r²SCAN relaxed it. A reconstruction may have been missed, and no other thickness was tried.", "The values leave out spin–orbit coupling."], "structure": {"cell": {"a": 6.818, "c": 3.707}, "sites": [["Hf", "4g", 0.1755, 0.6755, 0], ["Nb", "2b", 0, 0, 0.5], ["Si", "4h", 0.3752, 0.8752, 0.5]], "relaxed_in": "r²SCAN", "starting_structure": "a calculated one from the Open Quantum Materials Database", "slab": {"atoms": 50, "thickness_A": 12.5, "surface_cell": {"a": 6.82, "b": 10.07, "gamma": 90.0}}}, "values": {"surface_energy_J_per_m2": 2.26, "work_function_eV": 4.29, "tensile_surface_stress_averaged_over_directions_N_per_m": 1.8, "outer_atoms_move_out_from_slab_middle_A": {"Si": 0.04}}, "ground_state": {"method": "r²SCAN", "program": "dft", "energy_above_hull_meV_per_atom": 0, "magnetic_order": "none"}, "run_times": {"this_property": ["The learned potential PET-OMat, first guess at the structure, which DFT may not use (10 atoms): 7 s on 4 vCPUs (Intel Xeon).", "The learned potential PET-OMat, screening and relaxations of candidate slabs, 4 runs (at most 112 atoms): from 44 s (1 face) to 1.8 min (11 faces) on 16 vCPUs, summing to 4.3 min.", "r²SCAN relaxation in a fixed cell, 5 runs (cell with vacuum): from 49 s (20 atoms, 60 k-points, 5 steps) to 2.8 min (50 atoms, 24 k-points, 6 steps) on 16 vCPUs (Intel Xeon), summing to 8.4 min.", "r²SCAN single point, 9 runs: from 12 s (10 atoms, 1,200 k-points) to 3.7 min (50 atoms, 48 k-points, cell with vacuum) on 16 vCPUs, summing to 15 min.", "r²SCAN single point (10 atoms, 1,248 k-points): 2.5 min on 4 vCPUs (Intel Xeon Platinum 8223CL).", "Together these used 7.4 vCPU-hours.", "These runs were for 5 cuts of its faces together."]}}